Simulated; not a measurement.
{"material": "amorphous Y₀.₉Ga₀.₁O₁.₅ on Si", "family": "amorphous insulators on silicon, germanium and other cubic channels", "design": {"channel": "Si", "host": "Y", "guest": "Ga", "share": 0.1, "nitrogen": 0}, "what": "one periodic stack of amorphous Y₀.₉Ga₀.₁O₁.₅ and Si(001), with two interfaces", "formula": "Ga4Y40O82Si88", "method": "A stack is periodic, with two abrupt interfaces on Si(001), and has no native oxide, interlayer, hydrogen or fixed charge. The insulator has just enough extra anions to take the electrons of the faces' cut bonds. The insulator was melted and quenched between the faces by the learned potential PET-MAD, with every mass set to 25 u, under restraints that keep the channel whole, its back bonds free of anions, the anions apart and the film unpolarised. Then r²SCAN relaxed it for up to about eight steps at one k-point, with the channel's inner planes held, and lined up the two sides by the potentials at their atoms. The insulator's edges are medians over 6 cells of the glass alone, which PET-MAD quenched and r²SCAN relaxed. They are from PBE0 with 1/ε∞ of exact exchange, in one snapshot of PET-MAD's zero-point and 300 K vibrations. The channel's edges are HSE06's at r²SCAN's lattice, with the valence edge raised as spin–orbit coupling raises r²SCAN's. The code is our DFT code, but for the channel's lattice and spin–orbit shift and the glass's ε∞, which are VASP's.", "check_against_measurements": {"summary": "This method failed its check, against internal photoemission from one group on 12 channels and photoemission from seven groups on silicon. Between channels, a change in the insulator's conduction edge over the channel's valence edge was 0.68 eV off (root mean square), where 0.5 was allowed and predicting no change gives 0.70. A change of insulator was 0.69 eV off for electrons, against 0.64, and 0.87 for holes, against 0.92. Without silica, both were about twice as far off as predicting no change. Against internal photoemission, the conduction edges of insulators other than silica lay 0.5 eV too low on silicon, on average, and 0.5 eV too high on germanium. Barriers for holes were 0.7 eV too high on average, and Al₂O₃'s and HfO₂'s on silicon 0.9 to 2.3 eV too high. Nine of the alloy channels weren't compared, SiGe among them. The channel's gap, which the barrier for electrons subtracts, is unchecked, as are the density, the permittivity and the bonds.", "properties": {}}, "caveats": ["The potential feels no long-range field, and it sets where the ions near the interface end up, and so the interface's dipole. Melting eight pairs again in r²SCAN moved their mean barriers by up to 0.7 eV, and the standard errors leave that out.", "A stack has a gap if r²SCAN gives it over 0.3 eV at its one k-point. The others are averaged in, and the mean is unsound if they are the majority.", "By our own rule, a cell is partly crystallised if its cations' strongest Bragg peak is over half a perfect crystal's. Glassy ones have 0.15 to 0.4 of it, and some lie between.", "The hybrid's gaps of these glasses can miss those of real films by about 2 eV either way. Silica's is 9.9 eV against a measured 8.9 (Afanas'ev and Stesmans, 2000)."], "against_photoemission": "This very pair wasn't compared. In the check's Y₂O₃ on Si, the insulator's conduction edge over the channel's valence edge is 0.13 eV below the median of 2 series of measurements (whose values span 0.4 eV), and the barrier for holes is 0.14 eV below the median of 2 series of measurements (whose values span 0.8 eV). This design may miss by another amount.", "this_stack": {"electron_barrier_ev": 1.333, "hole_barrier_ev": 3.222, "r2scan_gap_at_one_k_point_ev": 0.979}, "mean_of_all_stacks": {"electron_barrier_ev": 1.651, "hole_barrier_ev": 2.909, "percent_with_a_gap": 100.0}, "partly_crystallised": false, "strongest_bragg_peak_of_the_cations": 0.338, "mean_atom_of_the_channel_faces": {"bonds_to_insulator_anions": 2.062, "bonds_to_insulator_cations": 0.0, "bonds_along_the_face": 0.0, "share_with_under_four_bonds": 0.0}, "largest_force_left_ev_angstrom": 0.362, "quench_ps": 13.8, "structure_from_learned_potential": {"lattice_angstrom": [[10.88, 0.0, 0.0], [0.0, 10.88, 0.0], [0.0, 0.0, 30.924]], "sites_fractional": [["Si", 0.9927, 0.9775, 0.4401], ["Si", 0.2567, 0.2782, 0.4645], ["Si", 0.0136, 0.5129, 0.4394], ["Si", 0.2308, 0.7154, 0.4396], ["Si", 0.5167, 0.0198, 0.4366], ["Si", 0.7361, 0.2142, 0.4455], ["Si", 0.4757, 0.4823, 0.4411], ["Si", 0.7781, 0.7666, 0.4397], ["Si", 0.1277, 0.3602, 0.402], ["Si", 0.3706, 0.1406, 0.4004], ["Si", 0.133, 0.8703, 0.3969], ["Si", 0.3724, 0.6162, 0.394], ["Si", 0.6282, 0.3687, 0.4022], ["Si", 0.8776, 0.1194, 0.3976], ["Si", 0.63, 0.8743, 0.3959], ["Si", 0.8803, 0.6254, 0.3947], ["Si", 0.0007, 0.2483, 0.3539], ["Si", 0.2568, 0.0051, 0.3544], ["Si", 0.0027, 0.7522, 0.3512], ["Si", 0.243, 0.4903, 0.3527], ["Si", 0.5002, 0.2512, 0.3538], ["Si", 0.7521, 0.9992, 0.3515], ["Si", 0.5005, 0.7488, 0.3527], ["Si", 0.7478, 0.4973, 0.3544], ["Si", 0.125, 0.125, 0.3078], ["Si", 0.375, 0.375, 0.3078], ["Si", 0.125, 0.625, 0.3078], ["Si", 0.375, 0.875, 0.3078], ["Si", 0.625, 0.125, 0.3078], ["Si", 0.875, 0.375, 0.3078], ["Si", 0.625, 0.625, 0.3078], ["Si", 0.875, 0.875, 0.3078], ["Si", 0.0, 0.0, 0.2639], ["Si", 0.25, 0.25, 0.2639], ["Si", 0.0, 0.5, 0.2639], ["Si", 0.25, 0.75, 0.2639], ["Si", 0.5, 0.0, 0.2639], ["Si", 0.75, 0.25, 0.2639], ["Si", 0.5, 0.5, 0.2639], ["Si", 0.75, 0.75, 0.2639], ["Si", 0.125, 0.375, 0.2199], ["Si", 0.375, 0.125, 0.2199], ["Si", 0.125, 0.875, 0.2199], ["Si", 0.375, 0.625, 0.2199], ["Si", 0.625, 0.375, 0.2199], ["Si", 0.875, 0.125, 0.2199], ["Si", 0.625, 0.875, 0.2199], ["Si", 0.875, 0.625, 0.2199], ["Si", 0.0, 0.25, 0.1759], ["Si", 0.25, 0.0, 0.1759], ["Si", 0.0, 0.75, 0.1759], ["Si", 0.25, 0.5, 0.1759], ["Si", 0.5, 0.25, 0.1759], ["Si", 0.75, 0.0, 0.1759], ["Si", 0.5, 0.75, 0.1759], ["Si", 0.75, 0.5, 0.1759], ["Si", 0.125, 0.125, 0.1319], ["Si", 0.375, 0.375, 0.1319], ["Si", 0.125, 0.625, 0.1319], ["Si", 0.375, 0.875, 0.1319], ["Si", 0.625, 0.125, 0.1319], ["Si", 0.875, 0.375, 0.1319], ["Si", 0.625, 0.625, 0.1319], ["Si", 0.875, 0.875, 0.1319], ["Si", 0.9965, 0.0045, 0.0861], ["Si", 0.2453, 0.2535, 0.0882], ["Si", 0.998, 0.5046, 0.0888], ["Si", 0.2472, 0.7487, 0.088], ["Si", 0.498, 0.0051, 0.0886], ["Si", 0.7459, 0.251, 0.0843], ["Si", 0.5057, 0.497, 0.0862], ["Si", 0.7497, 0.7482, 0.0883], ["Si", 0.1242, 0.3859, 0.0451], ["Si", 0.3693, 0.1288, 0.0447], ["Si", 0.1174, 0.8697, 0.0437], ["Si", 0.3755, 0.6227, 0.0455], ["Si", 0.6234, 0.3744, 0.0355], ["Si", 0.8703, 0.1273, 0.0387], ["Si", 0.6272, 0.8805, 0.0471], ["Si", 0.8712, 0.6207, 0.0432], ["Si", 0.9891, 0.2775, 0.001], ["Si", 0.2654, 0.9765, 0.0043], ["Si", 0.9675, 0.7689, 0.9997], ["Si", 0.266, 0.4902, 0.9998], ["Si", 0.4636, 0.2678, 0.9955], ["Si", 0.7556, 0.9774, 0.9953], ["Si", 0.4851, 0.7699, 0.0069], ["Si", 0.7778, 0.4829, 0.9929], ["O", 0.9382, 0.4874, 0.483], ["O", 0.4834, 0.8657, 0.6894], ["O", 0.7097, 0.3322, 0.8804], ["O", 0.9635, 0.9673, 0.8966], ["O", 0.0895, 0.1813, 0.8722], ["Y", 0.9517, 0.5322, 0.5499], ["O", 0.9872, 0.3441, 0.5728], ["O", 0.975, 0.1805, 0.6511], ["O", 0.5727, 0.6678, 0.5787], ["O", 0.8337, 0.6896, 0.6914], ["O", 0.8319, 0.9127, 0.8101], ["Ga", 0.4143, 0.2061, 0.7797], ["O", 0.2828, 0.7442, 0.4887], ["O", 0.1066, 0.6628, 0.8739], ["Y", 0.2763, 0.5331, 0.5173], ["O", 0.4021, 0.2727, 0.7224], ["Y", 0.5522, 0.7895, 0.5139], ["Y", 0.8229, 0.0224, 0.6359], ["Y", 0.4435, 0.5726, 0.6276], ["O", 0.8, 0.689, 0.8667], ["Y", 0.6968, 0.1332, 0.5429], ["O", 0.5088, 0.5678, 0.4844], ["O", 0.3657, 0.5538, 0.7195], ["O", 0.5392, 0.7398, 0.9596], ["O", 0.0357, 0.0196, 0.7508], ["O", 0.9885, 0.2505, 0.7901], ["O", 0.7641, 0.4859, 0.5807], ["O", 0.9007, 0.0641, 0.5631], ["Y", 0.5123, 0.3265, 0.882], ["Y", 0.8417, 0.3307, 0.6228], ["O", 0.6944, 0.8313, 0.7465], ["O", 0.6061, 0.6104, 0.6717], ["Y", 0.9272, 0.2115, 0.7231], ["Y", 0.5979, 0.469, 0.5398], ["O", 0.8412, 0.3868, 0.69], ["O", 0.3399, 0.3925, 0.6428], ["Y", 0.7094, 0.0286, 0.7688], ["O", 0.6924, 0.003, 0.9484], ["O", 0.7184, 0.1804, 0.6128], ["Ga", 0.2031, 0.0204, 0.7506], ["O", 0.919, 0.7296, 0.5733], ["O", 0.3756, 0.3831, 0.4647], ["O", 0.8236, 0.1303, 0.85], ["Y", 0.9792, 0.5519, 0.7094], ["Y", 0.1463, 0.7064, 0.8057], ["O", 0.8625, 0.8726, 0.9888], ["O", 0.2574, 0.142, 0.789], ["O", 0.2691, 0.866, 0.7627], ["O", 0.1745, 0.3599, 0.5017], ["Y", 0.8136, 0.3317, 0.818], ["Y", 0.1257, 0.8587, 0.9095], ["Y", 0.2671, 0.9414, 0.5156], ["Y", 0.948, 0.8546, 0.7159], ["Y", 0.0079, 0.0456, 0.8259], ["O", 0.3502, 0.6998, 0.824], ["Y", 0.7725, 0.6607, 0.6232], ["O", 0.0123, 0.7217, 0.9527], ["O", 0.3861, 0.0686, 0.8796], ["O", 0.7574, 0.5576, 0.9478], ["Ga", 0.6413, 0.7733, 0.6949], ["O", 0.1967, 0.2108, 0.5893], ["O", 0.4093, 0.4662, 0.5656], ["Ga", 0.3007, 0.401, 0.7034], ["O", 0.9782, 0.7096, 0.7665], ["O", 0.8405, 0.4953, 0.7703], ["O", 0.9775, 0.5393, 0.6333], ["Y", 0.0576, 0.1956, 0.5321], ["O", 0.6265, 0.1105, 0.4594], ["O", 0.329, 0.7311, 0.6333], ["O", 0.9639, 0.4043, 0.8694], ["Y", 0.4404, 0.0719, 0.6952], ["Y", 0.7829, 0.694, 0.7918], ["Y", 0.3989, 0.253, 0.59], ["O", 0.4769, 0.2086, 0.9473], ["O", 0.1145, 0.7191, 0.6897], ["Y", 0.3609, 0.9035, 0.8338], ["O", 0.4902, 0.5313, 0.8781], ["Y", 0.6842, 0.4432, 0.7304], ["O", 0.7383, 0.728, 0.4885], ["O", 0.5062, 0.0657, 0.7666], ["O", 0.8823, 0.3738, 0.978], ["Y", 0.4744, 0.9502, 0.9274], ["O", 0.4534, 0.9379, 0.4742], ["O", 0.3569, 0.3736, 0.9864], ["O", 0.8839, 0.8738, 0.454], ["O", 0.247, 0.0357, 0.6919], ["O", 0.7982, 0.2407, 0.4923], ["O", 0.1521, 0.5664, 0.5711], ["Y", 0.6222, 0.6622, 0.9021], ["O", 0.2539, 0.1503, 0.4945], ["Y", 0.1365, 0.3441, 0.829], ["O", 0.1568, 0.9016, 0.8395], ["Y", 0.4226, 0.5342, 0.7954], ["O", 0.5558, 0.2746, 0.5473], ["Y", 0.1318, 0.4003, 0.6219], ["O", 0.2872, 0.3614, 0.8818], ["O", 0.6943, 0.8522, 0.6411], ["Y", 0.4964, 0.8768, 0.6142], ["Y", 0.243, 0.191, 0.9163], ["O", 0.0416, 0.0075, 0.4894], ["O", 0.0581, 0.2281, 0.958], ["O", 0.208, 0.5084, 0.7977], ["O", 0.1314, 0.3981, 0.6962], ["Y", 0.8798, 0.8856, 0.5308], ["Y", 0.1055, 0.7424, 0.6155], ["O", 0.4481, 0.0802, 0.6254], ["Y", 0.9387, 0.5842, 0.903], ["O", 0.3861, 0.8843, 0.995], ["Y", 0.1313, 0.0531, 0.6315], ["O", 0.4138, 0.8776, 0.5538], ["O", 0.1571, 0.9182, 0.5772], ["O", 0.7365, 0.2468, 0.7582], ["O", 0.4763, 0.332, 0.8111], ["O", 0.6103, 0.5782, 0.7763], ["O", 0.329, 0.8112, 0.9022], ["O", 0.132, 0.605, 0.455], ["O", 0.6827, 0.9285, 0.5447], ["O", 0.2262, 0.0101, 0.955], ["Y", 0.9086, 0.2331, 0.9055], ["O", 0.5823, 0.8586, 0.8763], ["Y", 0.2996, 0.6008, 0.8934], ["Y", 0.3101, 0.7491, 0.7053], ["Y", 0.7784, 0.9358, 0.8783], ["O", 0.8164, 0.0367, 0.7083], ["O", 0.9933, 0.9079, 0.6475], ["O", 0.2235, 0.5577, 0.9567]]}, "structure_after_r2scan": {"lattice_angstrom": [[10.88, 0.0, 0.0], [0.0, 10.88, 0.0], [0.0, 0.0, 30.924]], "sites_fractional": [["Si", 0.9864, 0.9776, 0.439], ["Si", 0.2652, 0.2727, 0.458], ["Si", 0.0171, 0.5133, 0.4377], ["Si", 0.2308, 0.7178, 0.4395], ["Si", 0.5213, 0.0169, 0.4344], ["Si", 0.7274, 0.2234, 0.4431], ["Si", 0.4758, 0.4854, 0.4382], ["Si", 0.7799, 0.7655, 0.4399], ["Si", 0.1284, 0.3609, 0.401], ["Si", 0.374, 0.1398, 0.4], ["Si", 0.1314, 0.8731, 0.3969], ["Si", 0.3713, 0.6208, 0.3929], ["Si", 0.6266, 0.3734, 0.3991], ["Si", 0.8746, 0.1237, 0.3979], ["Si", 0.6348, 0.8732, 0.3953], ["Si", 0.8828, 0.6274, 0.3945], ["Si", 0.001, 0.249, 0.3534], ["Si", 0.257, 0.006, 0.3541], ["Si", 0.0038, 0.753, 0.3508], ["Si", 0.2433, 0.4913, 0.3521], ["Si", 0.5, 0.2511, 0.3525], ["Si", 0.753, 0.0004, 0.3511], ["Si", 0.5023, 0.7505, 0.3522], ["Si", 0.7508, 0.5002, 0.3533], ["Si", 0.125, 0.125, 0.3078], ["Si", 0.375, 0.375, 0.3078], ["Si", 0.125, 0.625, 0.3078], ["Si", 0.375, 0.875, 0.3078], ["Si", 0.625, 0.125, 0.3078], ["Si", 0.875, 0.375, 0.3078], ["Si", 0.625, 0.625, 0.3078], ["Si", 0.875, 0.875, 0.3078], ["Si", 0.0, 0.0, 0.2639], ["Si", 0.25, 0.25, 0.2639], ["Si", 0.0, 0.5, 0.2639], ["Si", 0.25, 0.75, 0.2639], ["Si", 0.5, 0.0, 0.2639], ["Si", 0.75, 0.25, 0.2639], ["Si", 0.5, 0.5, 0.2639], ["Si", 0.75, 0.75, 0.2639], ["Si", 0.125, 0.375, 0.2199], ["Si", 0.375, 0.125, 0.2199], ["Si", 0.125, 0.875, 0.2199], ["Si", 0.375, 0.625, 0.2199], ["Si", 0.625, 0.375, 0.2199], ["Si", 0.875, 0.125, 0.2199], ["Si", 0.625, 0.875, 0.2199], ["Si", 0.875, 0.625, 0.2199], ["Si", 0.0, 0.25, 0.1759], ["Si", 0.25, 0.0, 0.1759], ["Si", 0.0, 0.75, 0.1759], ["Si", 0.25, 0.5, 0.1759], ["Si", 0.5, 0.25, 0.1759], ["Si", 0.75, 0.0, 0.1759], ["Si", 0.5, 0.75, 0.1759], ["Si", 0.75, 0.5, 0.1759], ["Si", 0.125, 0.125, 0.1319], ["Si", 0.375, 0.375, 0.1319], ["Si", 0.125, 0.625, 0.1319], ["Si", 0.375, 0.875, 0.1319], ["Si", 0.625, 0.125, 0.1319], ["Si", 0.875, 0.375, 0.1319], ["Si", 0.625, 0.625, 0.1319], ["Si", 0.875, 0.875, 0.1319], ["Si", 0.997, 0.0032, 0.086], ["Si", 0.2477, 0.2514, 0.0881], ["Si", 0.9982, 0.5045, 0.0894], ["Si", 0.247, 0.7488, 0.0883], ["Si", 0.4981, 0.0036, 0.0877], ["Si", 0.7467, 0.2498, 0.0844], ["Si", 0.5054, 0.4966, 0.0862], ["Si", 0.7489, 0.7488, 0.0881], ["Si", 0.1261, 0.3861, 0.0465], ["Si", 0.3694, 0.1265, 0.0428], ["Si", 0.1171, 0.8678, 0.0434], ["Si", 0.3732, 0.6217, 0.0459], ["Si", 0.6229, 0.372, 0.0354], ["Si", 0.8708, 0.1254, 0.0385], ["Si", 0.6248, 0.8768, 0.0454], ["Si", 0.8711, 0.6199, 0.0438], ["Si", 0.9941, 0.2768, 0.0029], ["Si", 0.2658, 0.9714, 0.0032], ["Si", 0.9655, 0.7673, 0.9998], ["Si", 0.263, 0.4912, 1.0], ["Si", 0.4614, 0.2692, 0.9941], ["Si", 0.7543, 0.9763, 0.9951], ["Si", 0.4836, 0.7624, 0.0052], ["Si", 0.7806, 0.4785, 0.9948], ["O", 0.9433, 0.4814, 0.4812], ["O", 0.4686, 0.8572, 0.6925], ["O", 0.6812, 0.3753, 0.8729], ["O", 0.9548, 0.9828, 0.9008], ["O", 0.0985, 0.168, 0.8718], ["Y", 0.9472, 0.5301, 0.5474], ["O", 0.9864, 0.3434, 0.5697], ["O", 0.9634, 0.1839, 0.6512], ["O", 0.5625, 0.6992, 0.5801], ["O", 0.8285, 0.6828, 0.683], ["O", 0.8204, 0.9185, 0.8115], ["Ga", 0.3975, 0.1984, 0.7777], ["O", 0.2825, 0.7472, 0.4886], ["O", 0.0937, 0.6622, 0.8733], ["Y", 0.285, 0.5272, 0.5143], ["O", 0.3801, 0.2586, 0.7204], ["Y", 0.5688, 0.802, 0.5161], ["Y", 0.8027, 0.0295, 0.6353], ["Y", 0.4435, 0.5695, 0.6219], ["O", 0.8019, 0.6785, 0.8667], ["Y", 0.7012, 0.1296, 0.5389], ["O", 0.5062, 0.561, 0.4835], ["O", 0.3533, 0.5452, 0.7209], ["O", 0.5281, 0.7235, 0.957], ["O", 0.0117, 0.0184, 0.7476], ["O", 0.9897, 0.2453, 0.7904], ["O", 0.7502, 0.4875, 0.5764], ["O", 0.9227, 0.0774, 0.5659], ["Y", 0.4941, 0.3314, 0.8784], ["Y", 0.8413, 0.3378, 0.6212], ["O", 0.7075, 0.8293, 0.7419], ["O", 0.5924, 0.6161, 0.668], ["Y", 0.9174, 0.2134, 0.7229], ["Y", 0.6054, 0.4335, 0.5291], ["O", 0.8298, 0.3857, 0.69], ["O", 0.3404, 0.3911, 0.6407], ["Y", 0.6996, 0.0313, 0.7678], ["O", 0.6921, 0.0026, 0.9479], ["O", 0.7158, 0.1902, 0.6068], ["Ga", 0.1768, 0.0086, 0.7422], ["O", 0.9188, 0.7229, 0.572], ["O", 0.3811, 0.3808, 0.4604], ["O", 0.8171, 0.1375, 0.8531], ["Y", 0.9697, 0.5497, 0.7039], ["Y", 0.1303, 0.7042, 0.8042], ["O", 0.8606, 0.8707, 0.9882], ["O", 0.2533, 0.1048, 0.7853], ["O", 0.2374, 0.8562, 0.7567], ["O", 0.184, 0.3587, 0.4974], ["Y", 0.8113, 0.3316, 0.8232], ["Y", 0.1136, 0.8587, 0.9088], ["Y", 0.2761, 0.946, 0.512], ["Y", 0.9208, 0.8491, 0.7119], ["Y", 0.9969, 0.0478, 0.8223], ["O", 0.3362, 0.7141, 0.8169], ["Y", 0.755, 0.6727, 0.6167], ["O", 0.0074, 0.7216, 0.952], ["O", 0.381, 0.0613, 0.8769], ["O", 0.7578, 0.5514, 0.9493], ["Ga", 0.6278, 0.7707, 0.6942], ["O", 0.1982, 0.2057, 0.5865], ["O", 0.4253, 0.4581, 0.5622], ["Ga", 0.2941, 0.3956, 0.7006], ["O", 0.964, 0.7083, 0.7624], ["O", 0.8326, 0.493, 0.7726], ["O", 0.9737, 0.5243, 0.6294], ["Y", 0.0703, 0.2047, 0.5276], ["O", 0.6284, 0.1106, 0.4571], ["O", 0.3216, 0.726, 0.631], ["O", 0.9615, 0.389, 0.8731], ["Y", 0.4179, 0.0607, 0.6965], ["Y", 0.7756, 0.6896, 0.7928], ["Y", 0.4022, 0.2407, 0.5902], ["O", 0.4692, 0.2177, 0.9444], ["O", 0.1035, 0.7091, 0.6845], ["Y", 0.3305, 0.9172, 0.8264], ["O", 0.4695, 0.5367, 0.8725], ["Y", 0.6803, 0.4359, 0.7342], ["O", 0.7282, 0.7119, 0.4849], ["O", 0.4992, 0.062, 0.7667], ["O", 0.8885, 0.3732, 0.98], ["Y", 0.4635, 0.9265, 0.9225], ["O", 0.4595, 0.9348, 0.4724], ["O", 0.356, 0.3767, 0.987], ["O", 0.8857, 0.8707, 0.4572], ["O", 0.2236, 0.0267, 0.6845], ["O", 0.7706, 0.2691, 0.4914], ["O", 0.1561, 0.5602, 0.5688], ["Y", 0.6231, 0.6389, 0.9008], ["O", 0.2574, 0.1479, 0.4903], ["Y", 0.1288, 0.344, 0.8331], ["O", 0.1326, 0.8981, 0.8376], ["Y", 0.4126, 0.5418, 0.7955], ["O", 0.5437, 0.2496, 0.5419], ["Y", 0.1329, 0.3969, 0.6182], ["O", 0.2781, 0.3597, 0.8839], ["O", 0.6792, 0.8597, 0.6422], ["Y", 0.4797, 0.8709, 0.6161], ["Y", 0.2507, 0.1863, 0.9183], ["O", 0.0392, 0.0205, 0.4865], ["O", 0.0707, 0.2267, 0.961], ["O", 0.2007, 0.5109, 0.8038], ["O", 0.1254, 0.398, 0.6924], ["Y", 0.9226, 0.8992, 0.5355], ["Y", 0.0978, 0.732, 0.6129], ["O", 0.4536, 0.0809, 0.6301], ["Y", 0.936, 0.5727, 0.9054], ["O", 0.3859, 0.8783, 0.9927], ["Y", 0.1014, 0.0512, 0.6241], ["O", 0.4236, 0.9164, 0.5538], ["O", 0.1335, 0.9057, 0.5692], ["O", 0.7311, 0.246, 0.7615], ["O", 0.4463, 0.3297, 0.8082], ["O", 0.6014, 0.584, 0.7741], ["O", 0.3127, 0.809, 0.8986], ["O", 0.1342, 0.6053, 0.4545], ["O", 0.7146, 0.9289, 0.5424], ["O", 0.2228, 0.0027, 0.9538], ["Y", 0.9309, 0.1945, 0.9092], ["O", 0.59, 0.8379, 0.8781], ["Y", 0.2848, 0.6018, 0.892], ["Y", 0.2969, 0.735, 0.7033], ["Y", 0.7715, 0.931, 0.88], ["O", 0.7964, 0.0472, 0.706], ["O", 0.97, 0.9067, 0.6435], ["O", 0.2186, 0.5552, 0.9561]]}, "definitions": "The barrier for holes is the channel's valence edge less the insulator's, and that for electrons is the insulator's conduction edge less the channel's. By our own rule, the glass's valence edge passes over one filled level for every 20 anions, which in oxides usually puts it 0.2 to 0.7 eV under the highest, and with nitrogen can put it further. Its conduction edge passes over up to as many empty levels that are spread over fewer than ten atoms.", "run_times": ["r²SCAN and HSE06 on the channel's crystal in our DFT code (8 atoms): 26 s on 16 vCPUs (Intel Xeon).", "melt, quench and vibrations of the glass with PET-MAD, 6 runs (100 atoms): 735 to 2,559 s each on 4 vCPUs (AMD EPYC, Intel Xeon).", "r²SCAN relaxation of the glass in our DFT code, 6 runs (100 atoms): 115 to 402 s each on 16 vCPUs (AMD EPYC, Intel Xeon).", "levels of the glass in our DFT code, once with HSE06 and twice with dielectric-dependent PBE0, 6 runs (100 atoms): 218 to 368 s each on 16 vCPUs (AMD EPYC).", "melt and quench of the insulator on the channel with PET-MAD, 10 runs (214 atoms): 876 to 2,015 s each on 16 vCPUs (AMD EPYC).", "r²SCAN relaxation of the stack in our DFT code, 10 runs (214 atoms): 129 to 292 s each on 16 vCPUs (AMD EPYC, Intel Xeon)."]}